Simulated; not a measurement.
{"formula": "RbAgSe4", "space_group": "P2_12_12_1", "property": "point defect", "of": {"defect": "O on Se's site", "site": ["Se", "4a", 0.1917, 0.8617, 0.1034]}, "method": {"name": "HSE06 supercell at one k-point, with the atoms held where r²SCAN+rVV10 left them after a search in PBEsol, and corrected for its size", "program": "VASP 6.6.1, with our DFT code for the band gap and the permittivities, and pydefect 0.10.1 for the correction"}, "notes": ["Charges from +2 to −2 were calculated, in a supercell of 48 atoms whose images lie 10.6 Å apart. There, at one mean-value k-point, away from Γ, VASP relaxed 21 defect structures with PBEsol, and then, with r²SCAN+rVV10, the best at each charge that the defect held. A relaxation stops, often at its first step in the second functional, once it is predicted to gain under 4 meV more in the first or 8 meV in the second, and that gain is counted. One that runs out of steps may have up to 50 meV left. The size correction (after Kumagai and Oba) uses a static permittivity of 8.6 to 9.8 by axis. Of three sites it is on the one that is lowest at a charge of 0, by 0.02 and 0.05 eV in PBEsol. Its other charges were started only there, and on another site its levels may differ. Of the four sites that Se has, only three were calculated.", "An electron that might trap itself beside it wasn't sought. Only the nearest neighbours are listed, so longer bonds may be left out.", "The remaining notes are on the crystal's structure and ground state.", "r²SCAN+rVV10 puts Cu's and Ag's filled d levels too high, so such a compound's gap is typically 0.6 to 1.1 eV too narrow, and can close."], "caution": "Some of these results are doubtful; see the notes after them.", "structure": {"cell": {"a": 5.765, "b": 8.852, "c": 13.274}, "sites": [["Rb", "4a", 0.1654, 0.055, 0.3388], ["Ag", "4a", 0.0353, 0.1349, 0.0661], ["Se", "4a", 0.0873, 0.5799, 0.9227], ["Se", "4a", 0.1301, 0.6825, 0.6153], ["Se", "4a", 0.135, 0.3626, 0.8168], ["Se", "4a", 0.1917, 0.8617, 0.1034]], "relaxed_in": "r²SCAN+rVV10", "starting_structure": "a measured one from the Crystallography Open Database"}, "values": {"host_band_gap_eV": 1.95, "stable_charges": null, "transition_levels": [{"charges": "0/-2", "above_valence_band_eV": null, "below_conduction_band_eV": null}]}, "ground_state": {"method": "r²SCAN+rVV10", "program": "our DFT code", "energy_above_hull_meV_per_atom": 0, "magnetic_order": "none"}, "notes_on_the_results": {"notes": ["VASP then ran HSE06 on five of the defect's structures and on the perfect cell, with the atoms held. Those are the states that were stable in r²SCAN or might become so, and the hybrid hasn't tested any other charge. The valence-band top is the perfect cell's highest level, moved by r²SCAN's step from its k-point to the true top, and the gap of 1.9 eV is HSE06's by our DFT code.", "The study in r²SCAN has these doubts. At a charge of −2, but for the move of the conduction-band bottom to HSE06's, electrons are bound hardly more deeply than in the perfect crystal, if at all, and may lie on the host. So that charge isn't counted. Whether a charge more negative than 0 is stable isn't known, since that turns on an energy that this method can't give. The hybrid ran only on its structures, so a level beside a charge of −2 isn't settled here either.", "As the Fermi level rises through the gap, the defect's charge seems to go from 0 to −2. (0/−2) isn't settled, and came out 1.68 eV above the valence-band top and 0.26 eV below the conduction-band bottom. It takes more than one electron at once (negative U), and there the charge −1 lies 0.44 eV higher. No positive state was found to be stable in the gap (though the crossing (+1/0) lies only 0.11 eV inside the valence band).", "Counting from the valence-band top, the study from r²SCAN+rVV10's energies, in the same gap, has (+2/0) at 0.04 eV; (0/−2) at 1.55 eV. Not all of that study's levels are settled.", "At a charge of 0, it has 1 Se at 1.76 Å and 1 Ag at 2.35 Å, where Se had 1 Se at 2.36 Å and 1 Ag at 2.63 Å, and lies 0.5 Å off the site. At a charge of −2, it has 2 Se at 1.88 to 1.94 Å, where Se had 1 Se at 2.36 Å and 1 Ag at 2.63 Å (of which 1 Ag is now 3.48 Å away), and lies 1.4 Å off the site, and one Se atom has moved 1.8 Å towards the defect's site.", "At a charge of −2, HSE06 leaves a force of 0.7 eV/Å, net of any in the perfect cell, on an atom, so that state might gain up to some tenths of an eV by relaxing.", "At a charge of −2 at least one starting structure didn't settle, or rearranged the whole cell, and is left out. That near the conduction-band bottom, and at so high a charge, (0/−2) may not lie in the gap at all, given the error of the correction for the cell's size."], "on_the_method": {"known_error": "This sort of defect wasn't checked systematically, but donors' levels deeper than 0.1 eV were 0.3 eV from measured ones on average, and anion vacancies' 0.5 eV."}}, "run_times": {"this_property": ["Our DFT code, r²SCAN single point (24 atoms, 16 k-points): 30 s on 4 vCPUs (AMD EPYC).", "Our DFT code, r²SCAN single point (24 atoms, 60 k-points): 22 s on 16 vCPUs (AMD EPYC).", "Our DFT code, r²SCAN single point with band energies, 2 runs (24 atoms, 16 k-points): 21 s (bands at 21 k-points) and 38 s (bands at 43 k-points) on 16 vCPUs (AMD EPYC).", "Our DFT code, r²SCAN single point with band energies, 2 runs (24 atoms): 36 s (16 k-points, bands at 6 k-points) and 49 s (32 k-points, bands at 4 k-points) on 4 vCPUs (AMD EPYC).", "Our DFT code, HSE06 single point with band energies (24 atoms, 16 k-points, bands at 3 k-points): 4.8 min on 32 vCPUs (AMD EPYC).", "Our DFT code, r²SCAN DFPT Γ-point phonons, permittivity and Born charges with their ground state (24 atoms, 36 k-points, further k-points of its own for the field's response): 6.9 min on 16 vCPUs (AMD EPYC).", "pydefect, finite-size charge corrections, 22 runs: 1 to 3 s each on 4 vCPUs, summing to 44 s.", "Its runs, timed or not, include those on the perfect crystal, and the semilocal search for the defect's structures."]}}